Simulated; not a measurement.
{"series": "Splitting the dimer of M(SMe)3, in the gas", "what_changes": "the central atom, M", "about": "These values are gathered from the members' own records, and the series may have further members that aren't given here. A pair of members is compared in the methods that have both. The methods disagree on it if two put it in opposite orders, each by more than any stated margin, and it's otherwise too close to tell if one is within that margin. Signs are counted likewise. A percentage is null where the mean size is within the margin. Agreement between methods doesn't show that they're right.", "quantities": [{"quantity": "the reaction's enthalpy at 298 K, in kJ/mol", "methods_and_checks": ["Single points, in Gaussian bases, on PBE0-D3(BJ) structures, with shared vibrational and spin–orbit terms. CCSD(T) is in a triple-zeta basis, with MP2's correction to quadruple zeta. A member may never have been made. The check that follows covers only the members that are marked as within it. On 20 measured enthalpies of splitting dimers (halides of Li, Na, K, Al, Ga, In, Sn and Fe, and Al2Me6), ωB97M-V is off by a mean of 5 kJ/mol (3.1%), and passes the marks that were set beforehand."], "members": [{"member": "Sc(SMe)3", "note": "The dimer is bridged by 4 SMe.", "ωB97M-V": 267.7, "PBE0-D3(BJ)": 285.5, "r²SCAN-D4": 262.9, "ωB97M(2)": 285.1, "CCSD(T)": 282.0}, {"member": "Y(SMe)3", "note": "The dimer is bridged by 4 SMe.", "ωB97M-V": 306.2, "PBE0-D3(BJ)": 309.9, "r²SCAN-D4": 292.6, "ωB97M(2)": 317.4, "CCSD(T)": 314.2}, {"member": "La(SMe)3", "note": "The dimer is bridged by 4 SMe.", "ωB97M-V": 277.0, "PBE0-D3(BJ)": 276.4, "r²SCAN-D4": 254.3, "ωB97M(2)": 292.1, "CCSD(T)": 289.4}, {"member": "B(SMe)3", "note": "The lowest dimer found is a loose pair, with no bonded bridge.", "ωB97M-V": 36.3, "PBE0-D3(BJ)": 37.2, "r²SCAN-D4": 29.3, "ωB97M(2)": 32.9, "CCSD(T)": 33.1}, {"member": "Al(SMe)3", "note": "The dimer is bridged by 2 SMe.", "ωB97M-V": 171.8, "PBE0-D3(BJ)": 189.6, "r²SCAN-D4": 170.3, "ωB97M(2)": 169.6, "CCSD(T)": 167.8}, {"member": "Ga(SMe)3", "note": "The dimer is bridged by 2 SMe.", "ωB97M-V": 118.8, "PBE0-D3(BJ)": 133.2, "r²SCAN-D4": 116.9, "ωB97M(2)": 121.5, "CCSD(T)": 121.1}], "agreement": {"margin": 4.0, "all methods": {"on_each_member's_sign": {"agree": 6, "disagree": 0}, "on_each_pair's_order": {"agree": 14, "disagree": 1}}, "PBE0-D3(BJ) against ωB97M-V": {"on_each_member's_sign": {"agree": 6, "disagree": 0}, "on_each_pair's_order": {"agree": 14, "disagree": 1}, "mean_difference": 9.0, "mean_absolute_difference_as_percent_of_the_mean_size": 4.7, "mean_absolute_difference_in_changes_between_members_as_percent_of_their_mean_size": 8.0}, "r²SCAN-D4 against ωB97M-V": {"on_each_member's_sign": {"agree": 6, "disagree": 0}, "on_each_pair's_order": {"agree": 14, "disagree": 1}, "mean_difference": -8.58, "mean_absolute_difference_as_percent_of_the_mean_size": 4.4, "mean_absolute_difference_in_changes_between_members_as_percent_of_their_mean_size": 7.5}, "ωB97M(2) against ωB97M-V": {"on_each_member's_sign": {"agree": 6, "disagree": 0}, "on_each_pair's_order": {"agree": 15, "disagree": 0}, "mean_difference": 6.8, "mean_absolute_difference_as_percent_of_the_mean_size": 4.4, "mean_absolute_difference_in_changes_between_members_as_percent_of_their_mean_size": 8.6}, "CCSD(T) against ωB97M-V": {"on_each_member's_sign": {"agree": 6, "disagree": 0}, "on_each_pair's_order": {"agree": 15, "disagree": 0}, "mean_difference": 4.97, "mean_absolute_difference_as_percent_of_the_mean_size": 3.8, "mean_absolute_difference_in_changes_between_members_as_percent_of_their_mean_size": 7.5}}}]}